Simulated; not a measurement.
{"material": "YRe2", "space_group": "P6_3/mmc (194)", "method": "Plane-wave PAW DFT in our DFT code, on a perfect, fully ordered crystal, which may really be disordered, or stable only at another pressure or temperature. The main method, r²SCAN, relaxed it at 0 K within its space group, and searched its primitive cell for a lower electronic or magnetic state. Its Fermi surface is in r²SCAN, PBEsol, LAK (the meta-GGA of Lebeda, Aschebrock and Kümmel), HSE06 and r²SCAN with spin–orbit coupling, all from that structure and any moments, with no further search. Spin–orbit coupling is left out unless it's named. The interpolated bands were cut into sheets at a row of energies, for a thermal mean at 295 K, and Chambers's formula was summed over the electrons' semiclassical orbits on them, without magnetic breakdown. Except in any section on phonons, the scattering isn't calculated. Every state is assumed to have either the same mean free path λ or the same relaxation time, whose size then cancels from the weak-field Hall coefficient. In r²SCAN, PBEsol, LAK, HSE06 and r²SCAN with spin–orbit coupling the sheets are the program's coarser ones, since the run with the usual ones failed. The Hall tensors for assumed scattering in r²SCAN, PBEsol, LAK, HSE06 and r²SCAN with spin–orbit coupling, at 295 K, and any bands' parts of them, come instead from further runs, in which our own code summed the weak-field limit of Chambers's formula over the sheets' triangles, with no orbits. Those sheets were cut at the usual accuracy, though in r²SCAN, PBEsol, LAK, HSE06 and r²SCAN with spin–orbit coupling without the program's optional refinement.", "definitions": "The Hall tensor R is that of E = (R B) × J, and is negative for electrons. Its mean is a third of its trace. The Hall density is 1/|eR|, from that mean, and counts the carriers only for a single round pocket. ρλ is the resistivity times an equal path, and its mean is that of the mean conductivity. The Hall mobility is the size of the mean R over the mean resistivity, so in an anisotropic metal it mixes directions. It's left out where the anisotropy is extreme, or puts it above the mobility for every choice of axes. The ballistic conductance is per area of the named plane. x lies along a, y in the plane of a and b, and z at right angles to both.", "tests": "Our tests, as shares of a Hall tensor's largest component (or of 0.5e-10 m³/C, if that is more), for assumed scattering: in the main method, finer meshes and sheets moved about 4,000 metals' tensors at 0 K by a median 0.3%, about one in 100 by over 10%, and the worst by 56%. Our own sum over the triangles stands in for the orbits where the usual sheets failed, where ρλ differs over tenfold between directions, or where the tensors at 0 and 295 K lie very far apart. In PBEsol, VASP with BoltzTraP2 repeated 131 cells of up to 8 atoms within a median 2.5% for equal paths and 5% for equal times, though a tenth were over about 20% off, and the worst 73%. The finer settings moved the mean transverse magnetoresistance at 100 T nm by a median 0.3% of itself and up to 20%, where it's over 0.001%. HSE06's k-mesh is twice as coarse as the others', and neither it nor the phonons' meshes were tested.", "lab_check": "Our Hall coefficients missed their lab check, which was fixed beforehand for equal paths. In 15 nonmagnetic compounds at room temperature, two of them silicides and none an aluminide, the main method's differed from the measured ones by a median 59%, with one sign wrong, and 5 of 14 elements' signs were wrong too. For equal times the compounds' differed by 57%, with no sign wrong. With the phonons' own scattering they differed by 39%, with no sign wrong, in the 14 that gave a value. Most of the measurements are of films or were read off figures, and three doubtful ones were left out. Other studies of three of our worst misses, which we looked for only afterwards, differ from those used by up to tenfold and lie nearer to ours, so these figures may overstate our errors up to twofold.", "series": ["Crystals in P6_3/mmc with 2+6 Re and 4 X in the primitive cell: Hall coefficients"], "doubts": ["Some of these results are doubtful; see the notes after them."], "with_the_phonons'_scattering": "Its phonons weren't calculated, so its stability is unchecked too.", "Hall_coefficient_at_295_K_for_assumed_scattering_1e-10_m3_C": {"r²SCAN": {"equal_mean_free_paths": {"field along a": -2.16, "field along c": 1.0, "mean": -1.1}, "equal_relaxation_times": {"field along a": 0.038, "field along c": 6.83, "mean": 2.3}}, "PBEsol": {"equal_mean_free_paths": {"field along a": -2.25, "field along c": 0.408, "mean": -1.37}, "equal_relaxation_times": {"field along a": 0.269, "field along c": 6.67, "mean": 2.4}}, "LAK": {"equal_mean_free_paths": {"field along a": -2.44, "field along c": 1.13, "mean": -1.25}, "equal_relaxation_times": {"field along a": -0.499, "field along c": 6.52, "mean": 1.84}}, "HSE06": {"equal_mean_free_paths": {"field along a": -2.35, "field along c": 1.5, "mean": -1.07}, "equal_relaxation_times": {"field along a": -0.786, "field along c": 6.73, "mean": 1.72}}, "r²SCAN with spin–orbit coupling": {"equal_mean_free_paths": {"field along a": 0.199, "field along c": 0.991, "mean": 0.463}, "equal_relaxation_times": {"field along a": 2.14, "field along c": 6.76, "mean": 3.68}}}, "its_mean_for_equal_paths": {"sign": "The methods disagree on its sign.", "range_across_methods_1e-10_m3_C": 1.83, "as_percent_of_their_mean_size": 170.0, "equal_times_give_the_opposite_sign_in": ["r²SCAN", "PBEsol", "LAK", "HSE06"]}, "from_that_mean": {"r²SCAN with spin–orbit coupling": {"sign": "as of holes", "Hall_density_1e22_per_cm3": 13.5, "Hall_density_per_atom": 2.5, "Hall_mobility_for_each_nm_of_path_cm2_V_s": 0.309}}, "by_band_in_r²SCAN_for_equal_paths": {"about": "The bands near the Fermi level, upwards in energy, but for those with next to no part. Two that a screw axis sticks together on a face of the zone count as one.", "bands": [{"percent_of_the_conductivity": 0.2, "part_of_the_mean_Hall_coefficient_1e-10_m3_C": 0.079}, {"percent_of_the_conductivity": 2.2, "part_of_the_mean_Hall_coefficient_1e-10_m3_C": 0.464}, {"percent_of_the_conductivity": 11.5, "part_of_the_mean_Hall_coefficient_1e-10_m3_C": 1.11}, {"percent_of_the_conductivity": 24.9, "part_of_the_mean_Hall_coefficient_1e-10_m3_C": 1.16}, {"percent_of_the_conductivity": 47.0, "part_of_the_mean_Hall_coefficient_1e-10_m3_C": -2.25}, {"percent_of_the_conductivity": 14.1, "part_of_the_mean_Hall_coefficient_1e-10_m3_C": -1.66}]}, "magnetoresistance": {"about": "The rise of the resistivity in a field, in % and to no finer than 0.001, for equal paths. It depends only on the field times the path. A mean is over fields and currents along x, y and z. These values have no lab check.", "transverse_mean": {"r²SCAN": {"100 T nm": 2.2, "1000 T nm": 51.0}, "PBEsol": {"100 T nm": 2.3, "1000 T nm": 55.0}, "LAK": {"100 T nm": 2.0, "1000 T nm": 47.0}, "HSE06": {"100 T nm": 1.9, "1000 T nm": 46.0}, "r²SCAN with spin–orbit coupling": {"100 T nm": 1.6, "1000 T nm": 39.0}}, "longitudinal_mean": {"r²SCAN": {"100 T nm": 0.89, "1000 T nm": 11.0}, "PBEsol": {"100 T nm": 0.81, "1000 T nm": 9.9}, "LAK": {"100 T nm": 0.86, "1000 T nm": 11.0}, "HSE06": {"100 T nm": 0.77, "1000 T nm": 10.0}, "r²SCAN with spin–orbit coupling": {"100 T nm": 0.35, "1000 T nm": 7.4}}, "in_r²SCAN_at_100_T_nm": {"field along x": {"current along x": 0.9, "current along y": 1.9, "current along z": 3.6}, "field along y": {"current along x": 1.9, "current along y": 0.98, "current along z": 3.7}, "field along z": {"current along x": 1.1, "current along y": 1.1, "current along z": 0.77}}}, "Fermi_surface": {"r²SCAN": {"rho_lambda_1e-16_ohm_m2": {"along a": 15.4, "along c": 10.6, "mean": 13.4}, "mean_speed_1e5_m_s": 4.46, "ballistic_conductance_1e15_S_m2": {"(0001)": 0.608, "(10-10)": 0.481, "(11-20)": 0.498, "(10-11)": 0.555}}, "PBEsol": {"rho_lambda_1e-16_ohm_m2": {"along a": 14.6, "along c": 10.9, "mean": 13.1}, "mean_speed_1e5_m_s": 4.1, "ballistic_conductance_1e15_S_m2": {"(0001)": 0.603, "(10-10)": 0.504, "(11-20)": 0.52, "(10-11)": 0.569}}, "LAK": {"rho_lambda_1e-16_ohm_m2": {"along a": 16.3, "along c": 10.9, "mean": 14.0}, "mean_speed_1e5_m_s": 4.7, "ballistic_conductance_1e15_S_m2": {"(0001)": 0.586, "(10-10)": 0.455, "(11-20)": 0.47, "(10-11)": 0.528}}, "HSE06": {"rho_lambda_1e-16_ohm_m2": {"along a": 16.7, "along c": 11.3, "mean": 14.4}, "mean_speed_1e5_m_s": 5.32, "ballistic_conductance_1e15_S_m2": {"(0001)": 0.568, "(10-10)": 0.446, "(11-20)": 0.46, "(10-11)": 0.514}}, "r²SCAN with spin–orbit coupling": {"rho_lambda_1e-16_ohm_m2": {"along a": 16.0, "along c": 13.3, "mean": 15.0}, "mean_speed_1e5_m_s": 4.01, "ballistic_conductance_1e15_S_m2": {"(0001)": 0.503, "(10-10)": 0.454, "(11-20)": 0.467, "(10-11)": 0.501}}}, "at_0_K": {"Hall_coefficient_1e-10_m3_C": {"r²SCAN": {"equal_mean_free_paths": {"field along a": -2.14, "field along c": 0.922, "mean": -1.12}, "equal_relaxation_times": {"field along a": 0.17, "field along c": 6.84, "mean": 2.4}}}, "largest_change_of_a_component_with_finer_meshes_and_sheets_in_r²SCAN": {"equal_mean_free_paths": {"1e-10_m3_C": 0.008, "percent_of_the_largest_component": 0.4}, "equal_relaxation_times": {"1e-10_m3_C": 0.008, "percent_of_the_largest_component": 0.1}}}, "copper_calculated_likewise": {"Hall_coefficient_at_295_K_1e-10_m3_C": {"with_the_phonons'_scattering": {"r²SCAN": -0.399, "PBEsol": -0.389, "RPBE": -0.477}, "equal_mean_free_paths": {"r²SCAN": -0.357, "PBEsol": -0.358, "LAK": -0.35, "HSE06": -0.375}, "equal_relaxation_times": {"r²SCAN": -0.452, "PBEsol": -0.453, "LAK": -0.444, "HSE06": -0.472}}, "transverse_magnetoresistance_at_100_T_nm_percent": {"r²SCAN": 0.027, "PBEsol": 0.027, "LAK": 0.027, "HSE06": 0.028}}, "structure_in_r²SCAN": {"conventional_cell": {"lengths_A": [5.4034, 5.4034, 8.8143], "angles_deg": [90.0, 90.0, 120.0]}, "primitive_vectors_A": [[5.4034, 0.0, 0.0], [-2.7017, 4.6795, 0.0], [0.0, 0.0, 8.8143]], "fractional_sites": [["Y", 0.3333, 0.6667, 0.0621], ["Y", 0.6667, 0.3333, 0.5621], ["Y", 0.6667, 0.3333, 0.9379], ["Y", 0.3333, 0.6667, 0.4379], ["Re", 0.0, 0.0, 0.0], ["Re", 0.0, 0.0, 0.5], ["Re", 0.8293, 0.6587, 0.25], ["Re", 0.3413, 0.1707, 0.25], ["Re", 0.8293, 0.1707, 0.25], ["Re", 0.1707, 0.3413, 0.75], ["Re", 0.6587, 0.8293, 0.75], ["Re", 0.1707, 0.8293, 0.75]]}, "notes_on_the_results": {"doubts": ["In HSE06 the program warned of a possible lower state, with a gap or unpaired spins, though true metals can get that warning too. None was searched for.", "The mean Hall coefficient's sign depends on the scattering: r²SCAN's for equal paths is the opposite of that for equal times, and so may be wrong.", "In r²SCAN its bands' parts of the mean Hall coefficient for equal paths nearly cancel, so unequal scattering could change even its sign."]}, "run_times": ["r²SCAN relaxation of the crystal, with a search for lower electronic states, in our DFT code (12 atoms): 100 s on 32 vCPUs (Intel Xeon).", "r²SCAN Fermi sheets at 295 K, with their orbits in a magnetic field, in our DFT code, in which at least one calculation stopped for want of memory: 95 s on 16 vCPUs (Intel Xeon).", "r²SCAN Fermi sheets at 295 K, with their orbits in a magnetic field, in our DFT code (12 atoms): 73 s on 16 vCPUs (AMD EPYC).", "r²SCAN Fermi sheets at 0 K, with their orbits in a magnetic field, in our DFT code, 2 runs (12 atoms): 34 to 134 s each on 16 vCPUs (AMD EPYC, Intel Xeon).", "PBEsol Fermi sheets at 295 K, with their orbits in a magnetic field, in our DFT code, in which at least one calculation stopped for want of memory: 45 s on 16 vCPUs (AMD EPYC).", "PBEsol Fermi sheets at 295 K, with their orbits in a magnetic field, in our DFT code (12 atoms): 35 s on 16 vCPUs (AMD EPYC).", "LAK Fermi sheets at 295 K, with their orbits in a magnetic field, in our DFT code, in which at least one calculation stopped for want of memory: 140 s on 16 vCPUs (Intel Xeon).", "LAK Fermi sheets at 295 K, with their orbits in a magnetic field, in our DFT code (12 atoms): 75 s on 16 vCPUs (Intel Xeon).", "HSE06 Fermi sheets at 295 K, with their orbits in a magnetic field, in our DFT code, in which at least one calculation stopped for want of memory: 82 s on 16 vCPUs (AMD EPYC).", "HSE06 Fermi sheets at 295 K, with their orbits in a magnetic field, in our DFT code (12 atoms): 38 s on 16 vCPUs (AMD EPYC).", "r²SCAN with spin–orbit coupling Fermi sheets at 295 K, with their orbits in a magnetic field, in our DFT code, in which at least one calculation stopped for want of memory: 260 s on 16 vCPUs (Intel Xeon).", "r²SCAN with spin–orbit coupling Fermi sheets at 295 K, with their orbits in a magnetic field, in our DFT code (12 atoms): 116 s on 16 vCPUs (Intel Xeon).", "r²SCAN Fermi sheets at 295 K, for the sum over their triangles, in our DFT code (12 atoms): 49 s on 16 vCPUs (Intel Xeon).", "PBEsol Fermi sheets at 295 K, for the sum over their triangles, in our DFT code (12 atoms): 66 s on 16 vCPUs (AMD EPYC).", "LAK Fermi sheets at 295 K, for the sum over their triangles, in our DFT code (12 atoms): 53 s on 16 vCPUs (Intel Xeon).", "HSE06 Fermi sheets at 295 K, for the sum over their triangles, in our DFT code (12 atoms): 63 s on 16 vCPUs (AMD EPYC).", "r²SCAN with spin–orbit coupling Fermi sheets at 295 K, for the sum over their triangles, in our DFT code (12 atoms): 93 s on 16 vCPUs (AMD EPYC)."]}